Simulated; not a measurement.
{"formula": "PbBiIO6", "space_group": "P312", "property": "relaxed structure and formation energy", "method": {"name": "r²SCAN", "program": "dft", "known_error": "On oxides and halides in our tests, it missed measured formation enthalpies by 0.07 eV per atom and volumes by 1% on average. Its competing phases and elements may have used any of our builds. Put on one zero, their energies agreed within 0.13 meV per atom in nine of ten, but about one magnetic run in fifty ended in another state."}, "notes": ["A learned potential took the relaxation's first steps, and DFT finished it. No distortion of lower symmetry was looked for, except any that an order of spins or orbitals brings, so the crystal may be unstable against one.", "The values with spin–orbit coupling rest on a further run, with no atom moved. All the others leave it out. In our tests on four compounds of Pb, formation energies lay 0.12 eV per atom below measured enthalpies on average without the coupling, and 0.03 below with it.", "The hull is built from a list of measured and predicted phases of these elements, in the same method. Most of those were relaxed by a learned potential and then loosely by DFT, which in a few left the potential's cell as it was.", "Without spin–orbit coupling, which lowers free atoms of Tl, Pb, Bi and Po, the cohesive energy is too high.", "Our list of phases has no other structure of this formula, so none was compared.", "With spin–orbit coupling a gap in r²SCAN is usually too narrow, so it needn't be nearer the real one than the gap without."], "structure": {"cell": {"a": 5.749, "c": 5.072}, "sites": [["Pb", "1a", 0, 0, 0], ["Bi", "1d", "1/3", "2/3", 0.5], ["I", "1f", "2/3", "1/3", 0.5], ["O", "6l", 0.399, 0.0588, 0.7125]], "relaxed_in": "r²SCAN", "before_relaxation": {"source": "a calculated one from the Alexandria database", "space_group": "P312", "cell": {"a": 5.794, "c": 5.173}, "sites": [["Pb", "1a", 0, 0, 0], ["Bi", "1d", "1/3", "2/3", 0.5], ["I", "1f", "2/3", "1/3", 0.5], ["O", "6l", 0.3978, 0.0572, 0.7118]]}}, "values": {"formation_energy_eV_per_atom": -0.772, "energy_above_hull_meV_per_atom": 74, "cohesive_energy_eV_per_atom": 3.37, "band_gap_eV": 2.23, "gap_is_direct": false, "least_direct_gap_eV": 2.42, "density_g_per_cm3": 7.31, "volume_Å3_per_atom": 16.13, "magnetic_order": "none", "formation_energy_with_spin_orbit_eV_per_atom": -0.666, "band_gap_with_spin_orbit_eV": 1.89, "least_direct_gap_with_spin_orbit_eV": 2.08, "dimensions_of_bonding": 3, "is_polar": false, "nearest_neighbours_Å": {"I–O": 1.9, "Bi–O": 2.35, "Pb–O": 2.59}, "neighbours": {"Pb": "6 O at 2.59 Å [PbO₆ octahedron, angles 80 to 98°]", "Bi": "6 O at 2.35 Å", "I": "6 O at 1.90 Å [IO₆ octahedron]", "O": "1 I at 1.90 Å, 1 Bi at 2.35 Å and 1 Pb at 2.59 Å"}, "lowest_mixture_of_other_formulas": [{"formula": "BiO(IO3)", "space_group": "Pca2_1", "share_of_atoms": 0.667, "formation_energy_eV_per_atom": -0.788, "structure_is_from": "the Materials Project"}, {"formula": "PbO2", "space_group": "P4_2/mnm", "share_of_atoms": 0.333, "formation_energy_eV_per_atom": -0.964, "structure_is_from": "the Materials Project"}], "energy_above_that_mixture_meV_per_atom": 74}, "notes_on_the_results": {"notes": ["Through its 6 O, Pb shares corners with 6 Bi and 6 I. Through its 6 O, Bi shares edges with 3 I, and corners with 6 Pb. Through its 6 O, I shares edges with 3 Bi, and corners with 6 Pb.", "The formation energy is relative to fcc Pb, rhombohedral Bi, solid I₂ and O₂ molecules.", "No moments survive from a start with parallel spins.", "The band gap is indirect, from Γ to a point near k = (0.65, −0.33, 0.17). The least direct gap lies at a point near k = (0.65, −0.33, 0.13). Here k is in the reciprocal axes of the conventional cell.", "Without spin–orbit coupling, a wide gap in r²SCAN of an oxide of Bi is typically within about 10% of the measured edge of absorption."]}, "run_times": {"relaxation_and_ground_state": ["The learned potential PET-MAD, first guess at the structure, which DFT may not use (9 atoms): 11 s on 4 vCPUs (Intel Xeon).", "r²SCAN single point, 2 runs (9 atoms): 9 s (4×4×4 k-mesh) and 15 s (80 k-points, spin-polarised) on 4 vCPUs (Intel Xeon).", "r²SCAN relaxation (9 atoms, 80 k-points, 6 steps): 17 s on 4 vCPUs (Intel Xeon).", "r²SCAN relaxation (9 atoms, 324 k-points, 2 steps): 7 s on 16 vCPUs (Intel Xeon).", "r²SCAN single point with band energies, 3 runs (9 atoms, 80 k-points): from 10 s (bands at 16 k-points) to 21 s (bands at 67 k-points) on 4 vCPUs (Intel Xeon), summing to 49 s.", "r²SCAN+SOC single point with band energies (9 atoms, 4×4×4 k-mesh, bands at 12 k-points): 25 s on 4 vCPUs (Intel Xeon).", "r²SCAN+SOC single point with band energies (9 atoms, 4×4×4 k-mesh, with a search for the band edges over many further k-points): 6 s on 16 vCPUs (AMD EPYC).", "Together these used 12 vCPU-minutes."]}}